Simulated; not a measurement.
{"material": "amorphous SiO₂/largely crystalline HfO₂ with an oxide layer of 50% Al and 50% Ge", "family": "dipole layers between amorphous silica and largely crystalline hafnia", "design": {"dopant": "Ge", "codopant": "Al", "share": 50}, "added_cations_1e14_per_cm2": {"Al": 3.63, "Ge": 3.63}, "method": "Learned potentials made this structure. NEP89 quenched the two films, and PET-MAD relaxed them, and then, with every mass set to 25 u, melted the middle of the stack at 5000 K, held it at 3200 K for 4.5 ps, cooled it to 1400 K in 9 ps and then to 100 K, and relaxed it. r²SCAN at 500 eV (PAW, Γ point, dipole correction) then relaxed it for up to 12 steps, towards 0.12 eV/Å. Atoms tagged 0 stayed where the potentials put them, and those tagged 2 moved as one body. The undoped stacks' and crystalline oxides' values were calculated beforehand in the DFT code, with the same PAW files. A threshold shift is the vacuum step of a blank, which is the same stack with a layer of HfO₂, less this stack's.", "check_against_measurements": "This method missed its check: for six elements, differences between mean shifts were 0.32 V off, where 0.25 was allowed and predicting no change gives 0.44. That supports a large change's direction, and not its size. The other quantities are unchecked. Measured with Al alone, in other stacks: +40 mV for each 10¹⁴/cm² (Suarez-Segovia et al., IEEE Electron Device Letters), and +0.12 V for 0.56 nm of its oxide (Zheng et al., IEEE Transactions on Electron Devices, 2022). No measured shift was compared for Ge.", "limits": "There is no silicon channel, gate metal or fixed charge, and the layer was put at the interface by hand. The potentials have no explicit long-range electrostatics. PET-MAD's energies favour large dipoles more than r²SCAN's do, so it probably exaggerates differences between layers. The slab's free faces can set its gap. The melt's height is fixed by an assumed volume for each oxide, which the added thickness mostly repeats.", "note": "This is one small glass. Its step scatters from glass to glass by 0.6 to 1.2 V, depending on the layer, so only the mean of many is a prediction. A state's shares are as the DFT code divides it among the atoms, and another division would give other shares.", "zero_of_the_shifts": "The blank only adds HfO₂ to HfO₂, which should shift nothing, yet its vacuum step lies 0.26 ± 0.05 V from that of the stack with no layer, for an unknown cause. So the zero of these shifts is unsure by about that much, and those from the blank were mostly more negative than the measured ones.", "threshold_shift_of_all_cells_V": {"mean": 0.237, "standard_error": 0.084, "cells": 124, "mean_from_the_stack_with_no_layer": 0.502}, "r2SCAN": {"vacuum_step_hafnia_less_silica_eV": -2.156, "slab_gap_eV": 3.8, "highest_filled_state_shares": {"O": 0.95, "Si": 0.04, "Hf": 0.0, "Ge": 0.0, "Al": 0.0}, "lowest_empty_state_shares": {"O": 0.4, "Si": 0.0, "Hf": 0.6, "Ge": 0.0, "Al": 0.0}, "threshold_shift_V": 0.53, "largest_force_left_eV_per_angstrom": 0.031, "dopants": {"Al": {"effective_coordination_number": 4.17, "oxygen_bond_angstrom": 1.783, "share_of_its_oxygens_on_Si": 0.43, "share_of_its_oxygens_on_Hf": 0.5}, "Ge": {"effective_coordination_number": 4.45, "oxygen_bond_angstrom": 1.786, "share_of_its_oxygens_on_Si": 0.21, "share_of_its_oxygens_on_Hf": 0.5}}, "Si_O_Si_bridges": 41, "oxygens_on_one_Si": 14, "O_O_bonds": 0}, "structure_from_the_learned_potentials": {"cell_angstrom": [10.5, 10.5, 29.0], "elements": "O O O Si O Si Si Si O O O O O O Si O Si Si O O O O O O Si O Si O O Si Si Si O Si O O O Si Si O O O O O O O O Si O O O Si O Si O O O O O O Si O Si O Si O Si O Si O Si O O O O O O O Hf O O O O O O Hf Hf Hf O Hf O Hf O O Hf O O O O O O O O O O Hf O O Hf O O O O Hf O Hf Hf O O O O Hf O Hf O O Hf O O O Hf Hf O O Hf Hf Hf Hf O Hf Hf O O Hf Ge O Al O Ge O Al O O Al O O O Ge Al O O O Ge O O O", "tags": "1010001111111110011110001100010101011111001110111010111000000010011100001121121121221222111112221212112112221122111122222121122111112122222122211111111111111111111111", "positions_angstrom": [[4.876, 7.265, 11.523], [4.009, 0.845, 5.936], [9.738, 1.931, 13.076], [4.506, 9.771, 6.051], [3.148, 3.468, 6.403], [2.521, 4.906, 6.999], [3.982, 4.322, 9.814], [9.125, 2.975, 9.511], [3.891, 9.634, 12.118], [9.721, 5.465, 11.165], [0.381, 2.573, 17.992], [8.851, 10.231, 12.412], [2.943, 4.771, 10.925], [9.259, 7.7, 12.381], [2.975, 0.479, 11.886], [4.399, 2.02, 8.296], [7.486, 9.611, 6.242], [4.617, 1.302, 9.71], [3.66, 1.551, 12.924], [1.347, 0.645, 12.033], [6.726, 8.91, 11.938], [7.993, 0.663, 6.101], [10.472, 0.589, 6.485], [8.596, 8.468, 5.828], [5.155, 8.644, 12.342], [7.255, 6.182, 11.063], [9.773, 7.464, 6.384], [3.448, 8.718, 5.339], [9.188, 4.302, 8.513], [9.112, 0.592, 13.751], [3.411, 1.947, 6.998], [8.229, 4.938, 11.535], [0.634, 7.739, 5.494], [0.42, 2.035, 11.96], [2.069, 1.305, 7.656], [10.125, 10.378, 14.801], [1.183, 6.3, 12.55], [8.354, 8.892, 11.708], [10.472, 6.84, 11.656], [8.057, 3.55, 10.651], [2.666, 6.396, 6.291], [0.243, 10.16, 8.881], [8.72, 8.911, 10.104], [4.641, 2.833, 10.401], [1.375, 3.201, 12.516], [9.349, 5.873, 6.311], [5.623, 10.432, 9.643], [1.293, 6.827, 16.718], [0.497, 7.787, 10.411], [8.902, 1.745, 8.379], [3.225, 0.745, 10.321], [9.834, 4.478, 7.024], [5.367, 5.112, 9.888], [7.978, 4.77, 14.807], [10.351, 2.403, 10.459], [1.863, 9.152, 7.18], [10.144, 7.732, 7.96], [6.03, 9.548, 5.469], [9.42, 3.087, 6.219], [0.948, 4.583, 7.173], [9.185, 1.55, 6.779], [3.348, 5.159, 8.357], [5.811, 6.534, 10.395], [7.209, 9.273, 7.805], [2.166, 7.961, 6.065], [9.265, 4.33, 15.712], [10.156, 8.672, 9.319], [8.092, 4.712, 13.168], [1.078, 0.036, 7.541], [4.611, 9.432, 7.648], [5.838, 8.989, 8.603], [5.655, 7.423, 8.991], [8.263, 7.96, 19.014], [5.557, 3.058, 17.91], [1.706, 4.31, 23.608], [8.334, 2.431, 17.77], [5.154, 8.542, 13.993], [4.144, 0.801, 23.658], [9.664, 0.91, 18.292], [2.826, 1.058, 18.955], [1.741, 2.564, 21.652], [8.489, 9.985, 17.361], [1.704, 0.81, 23.605], [6.957, 7.805, 23.609], [0.476, 0.731, 19.986], [5.582, 4.304, 22.135], [0.334, 4.307, 22.133], [8.25, 6.053, 23.233], [7.152, 8.634, 15.709], [7.088, 2.593, 19.468], [5.865, 9.351, 18.041], [1.712, 6.023, 19.503], [3.771, 4.831, 16.912], [4.147, 4.303, 23.659], [5.582, 0.802, 22.136], [9.395, 0.806, 23.661], [3.588, 10.249, 16.462], [1.743, 9.555, 21.651], [7.594, 6.314, 15.283], [9.398, 4.305, 23.658], [0.784, 7.799, 19.993], [3.645, 9.276, 19.205], [9.713, 2.558, 21.843], [8.544, 5.945, 17.779], [3.694, 6.165, 19.333], [8.248, 9.553, 23.234], [9.718, 9.558, 21.845], [4.465, 2.553, 21.845], [7.151, 9.544, 19.551], [8.311, 4.237, 19.534], [6.992, 6.056, 21.65], [9.716, 6.056, 21.839], [2.167, 6.417, 15.435], [1.386, 10.421, 15.653], [5.905, 7.775, 20.036], [9.545, 4.181, 17.678], [8.247, 2.555, 23.236], [4.467, 9.552, 21.843], [6.993, 9.55, 21.652], [6.957, 4.307, 23.605], [1.706, 7.804, 23.602], [4.521, 0.425, 18.123], [1.743, 6.052, 21.646], [8.596, 7.744, 16.892], [0.596, 4.374, 20.017], [4.467, 6.053, 21.842], [0.331, 0.809, 22.135], [5.741, 0.868, 19.849], [3.137, 3.826, 19.215], [5.775, 4.317, 19.998], [1.694, 9.559, 19.363], [1.702, 2.591, 19.544], [9.398, 7.803, 23.655], [8.281, 0.791, 19.751], [0.334, 7.804, 22.13], [5.585, 7.802, 22.136], [2.998, 6.052, 23.231], [2.997, 2.555, 23.234], [4.147, 7.802, 23.659], [7.307, 6.065, 19.487], [2.998, 9.552, 23.233], [6.99, 2.554, 21.653], [6.954, 0.804, 23.605], [4.531, 7.695, 18.299], [4.588, 4.633, 18.537], [4.64, 7.706, 16.277], [6.035, 7.28, 15.098], [2.941, 4.341, 13.992], [5.81, 2.66, 16.146], [1.741, 1.765, 15.088], [3.873, 8.954, 15.25], [5.867, 5.985, 18.086], [0.8, 5.537, 17.653], [2.047, 4.807, 12.378], [7.774, 0.803, 14.624], [2.214, 7.631, 17.838], [6.092, 0.977, 16.645], [2.991, 2.538, 14.193], [7.342, 10.368, 16.015], [2.302, 9.115, 14.579], [5.057, 5.918, 14.473], [0.744, 10.154, 17.643], [3.638, 5.44, 15.293], [10.47, 7.68, 16.328], [6.804, 3.714, 15.258], [4.26, 2.557, 15.431]]}, "structure_after_r2SCAN": {"cell_angstrom": [10.5, 10.5, 29.0], "elements": "O O O Si O Si Si Si O O O O O O Si O Si Si O O O O O O Si O Si O O Si Si Si O Si O O O Si Si O O O O O O O O Si O O O Si O Si O O O O O O Si O Si O Si O Si O Si O Si O O O O O O O Hf O O O O O O Hf Hf Hf O Hf O Hf O O Hf O O O O O O O O O O Hf O O Hf O O O O Hf O Hf Hf O O O O Hf O Hf O O Hf O O O Hf Hf O O Hf Hf Hf Hf O Hf Hf O O Hf Ge O Al O Ge O Al O O Al O O O Ge Al O O O Ge O O O", "tags": "1010001111111110011110001100010101011111001110111010111000000010011100001121121121221222111112221212112112221122111122222121122111112122222122211111111111111111111111", "positions_angstrom": [[4.844, 7.094, 11.448], [4.009, 0.845, 5.936], [9.732, 1.922, 12.887], [4.506, 9.771, 6.051], [3.148, 3.468, 6.403], [2.521, 4.906, 6.999], [3.966, 4.285, 9.772], [9.141, 2.966, 9.468], [3.786, 9.44, 11.83], [9.723, 5.465, 11.025], [0.397, 2.58, 17.649], [8.725, 10.224, 12.257], [2.914, 4.786, 10.846], [9.204, 7.678, 12.302], [2.902, 0.313, 11.723], [4.399, 2.02, 8.296], [7.486, 9.611, 6.242], [4.582, 1.281, 9.697], [3.62, 1.309, 12.804], [1.277, 0.532, 11.883], [6.664, 8.807, 11.718], [7.993, 0.663, 6.101], [10.472, 0.589, 6.485], [8.596, 8.468, 5.828], [5.093, 8.542, 12.127], [7.271, 6.142, 10.923], [9.773, 7.464, 6.384], [3.448, 8.718, 5.339], [9.188, 4.302, 8.513], [9.047, 0.614, 13.555], [3.411, 1.947, 6.998], [8.242, 4.916, 11.396], [0.634, 7.739, 5.494], [0.451, 1.97, 11.822], [2.069, 1.305, 7.656], [10.05, 10.373, 14.595], [1.104, 6.236, 12.51], [8.297, 8.846, 11.583], [10.44, 6.83, 11.59], [8.066, 3.488, 10.603], [2.666, 6.396, 6.291], [0.243, 10.16, 8.881], [8.704, 8.865, 10.008], [4.553, 2.791, 10.432], [1.492, 3.072, 12.417], [9.349, 5.873, 6.311], [5.613, 10.435, 9.647], [1.336, 6.844, 16.372], [0.512, 7.813, 10.404], [8.902, 1.745, 8.379], [3.155, 0.688, 10.183], [9.834, 4.478, 7.024], [5.393, 5.012, 9.788], [7.993, 4.791, 14.621], [10.433, 2.454, 10.354], [1.863, 9.152, 7.18], [10.144, 7.732, 7.96], [6.03, 9.548, 5.469], [9.42, 3.087, 6.219], [0.948, 4.583, 7.173], [9.185, 1.55, 6.779], [3.348, 5.159, 8.357], [5.806, 6.442, 10.303], [7.209, 9.273, 7.805], [2.166, 7.961, 6.065], [9.3, 4.354, 15.474], [10.168, 8.67, 9.295], [8.107, 4.707, 13.009], [1.078, 0.036, 7.541], [4.611, 9.432, 7.648], [5.838, 8.989, 8.603], [5.655, 7.423, 8.991], [8.272, 7.994, 18.689], [5.526, 3.072, 17.608], [1.715, 4.346, 23.248], [8.34, 2.464, 17.454], [5.131, 8.564, 13.765], [4.154, 0.837, 23.298], [9.66, 0.942, 17.966], [2.808, 1.084, 18.621], [1.75, 2.599, 21.291], [8.444, 10.004, 17.098], [1.714, 0.846, 23.244], [6.967, 7.84, 23.249], [0.468, 0.77, 19.647], [5.592, 4.34, 21.775], [0.344, 4.342, 21.772], [8.26, 6.089, 22.872], [7.168, 8.661, 15.398], [7.081, 2.617, 19.115], [5.858, 9.382, 17.686], [1.736, 6.048, 19.147], [3.795, 4.805, 16.593], [4.157, 4.339, 23.299], [5.592, 0.838, 21.776], [9.405, 0.842, 23.3], [3.532, 10.189, 16.197], [1.752, 9.59, 21.29], [7.624, 6.349, 15.069], [9.408, 4.341, 23.298], [0.788, 7.823, 19.645], [3.646, 9.31, 18.902], [9.723, 2.593, 21.482], [8.621, 5.995, 17.496], [3.715, 6.2, 19.01], [8.258, 9.588, 22.874], [9.728, 9.594, 21.485], [4.475, 2.588, 21.485], [7.161, 9.585, 19.181], [8.295, 4.264, 19.211], [7.002, 6.091, 21.289], [9.726, 6.091, 21.479], [2.258, 6.477, 15.112], [1.358, 10.403, 15.357], [5.916, 7.816, 19.685], [9.582, 4.207, 17.434], [8.257, 2.59, 22.875], [4.477, 9.588, 21.482], [7.003, 9.585, 21.291], [6.966, 4.343, 23.245], [1.716, 7.839, 23.242], [4.502, 0.452, 17.799], [1.753, 6.087, 21.286], [8.639, 7.765, 16.555], [0.561, 4.413, 19.635], [4.477, 6.088, 21.482], [0.341, 0.844, 21.775], [5.739, 0.888, 19.51], [3.119, 3.894, 18.9], [5.772, 4.357, 19.66], [1.697, 9.589, 19.03], [1.706, 2.626, 19.186], [9.408, 7.839, 23.295], [8.285, 0.831, 19.432], [0.344, 7.84, 21.77], [5.595, 7.838, 21.775], [3.008, 6.088, 22.871], [3.007, 2.59, 22.873], [4.157, 7.838, 23.299], [7.323, 6.109, 19.136], [3.008, 9.587, 22.873], [7.0, 2.589, 21.292], [6.964, 0.839, 23.245], [4.537, 7.737, 17.986], [4.599, 4.668, 18.21], [4.638, 7.691, 15.981], [6.055, 7.303, 14.838], [2.977, 4.32, 13.779], [5.777, 2.666, 15.844], [1.713, 1.762, 14.889], [3.824, 8.928, 14.967], [5.893, 6.015, 17.738], [0.852, 5.551, 17.292], [2.003, 4.779, 12.27], [7.724, 0.889, 14.424], [2.232, 7.655, 17.509], [6.065, 1.001, 16.39], [2.933, 2.495, 13.902], [7.289, 10.38, 15.761], [2.284, 9.142, 14.239], [5.13, 5.924, 14.189], [0.714, 10.158, 17.334], [3.704, 5.455, 14.998], [10.516, 7.705, 15.987], [6.799, 3.782, 15.088], [4.258, 2.492, 15.11]]}, "run_times": ["melt and quench of 2 cells with the learned potential PET-MAD, 64 runs (166 atoms): 2,075 to 5,449 s each on 4 vCPUs (AMD EPYC, Intel Xeon).", "r²SCAN relaxation, 128 runs (166 atoms): 101 to 726 s each on 16 vCPUs (AMD EPYC, Intel Xeon).", "HSE06 single point, 4 runs (166 atoms): 355 to 490 s each on 16 vCPUs (AMD EPYC)."]}